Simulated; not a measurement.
{"formula": "HgCd2Se3", "space_group": "Cc", "property": "point defect", "of": {"defect": "N on Se's site", "site": ["Se", "4a", 0.3744, 0.2486, 0.627]}, "method": {"name": "r²SCAN+rVV10 supercell at one k-point, searched from several starting structures in PBEsol, corrected for its size, and set against HSE06's band edges", "program": "VASP 6.6.1, with our DFT code for the band edges and the permittivity, and pydefect 0.10.1 for the correction", "known_error": "Twenty-four acceptors' levels were 0.26 eV from measured ones on average, and mostly too deep; formation energies were 0.5 eV off for Schottky and Frenkel pairs, nearly all in halides, and a like calculation of neutral oxygen vacancies was 0.8 eV off."}, "notes": ["N₂ is taken as no richer than at 1000 K and 1 bar, and all else is at 0 K.", "Only the nearest neighbours are listed, so longer bonds may be left out.", "The remaining notes are on the crystal's structure and ground state.", "With spin–orbit coupling a gap in r²SCAN+rVV10 is usually too narrow, so it needn't be nearer the real one than the gap without."], "caution": "Some of these results are doubtful; see the notes after them.", "structure": {"cell": {"a": 7.488, "b": 12.97, "c": 7.495, "beta": 109.52}, "sites": [["Hg", "4a", 0, 0.0839, 0], ["Cd", "4a", 0.0005, 0.25, 0.5007], ["Cd", "4a", 0.4986, 0.083, 0.5007], ["Se", "4a", 0.3732, 0.4159, 0.1234], ["Se", "4a", 0.3744, 0.2486, 0.627], ["Se", "4a", 0.3773, 0.0836, 0.127]], "relaxed_in": "r²SCAN+rVV10", "starting_structure": "a calculated one from the Alexandria database"}, "values": {"host_band_gap_eV": 0.94, "stable_charges": [0, -1], "transition_levels": [{"charges": "0/-1", "above_valence_band_eV": 0.04, "below_conduction_band_eV": 0.9, "kind": "shallow acceptor"}], "formation_energy_with_fermi_level_at_valence_band_top_eV": {"+1": 4.6, "0": 4.36, "-1": 4.39}, "formation_energy_with_fermi_level_in_mid_gap_eV": 3.93, "growth_for_these_energies": {"favours_the_defect": "most", "chemical_potentials_from_elements_at_0_K_eV": {"N": -1.03, "Se": -0.51}, "in_equilibrium_with": ["the phases into which the crystal would decompose, in its place", "elemental Hg", "N₂ gas at 1000 K and 1 bar", "solid CdSe from the Materials Project"]}}, "ground_state": {"method": "r²SCAN+rVV10", "program": "our DFT code", "energy_above_hull_meV_per_atom": 12, "magnetic_order": "none"}, "notes_on_the_results": {"notes": ["Charges from +3 to −1 were calculated, in a supercell of 48 atoms whose images lie 11.4 Å apart. There, at one mean-value k-point, away from Γ, VASP relaxed 17 defect structures with PBEsol, and then, with r²SCAN+rVV10, the best at each charge that the defect held. A relaxation stops, often at its first step in the second functional, once it is predicted to gain under 4 meV more in the first or 8 meV in the second, and that gain is counted. One that runs out of steps may have up to 50 meV left. The size correction (after Kumagai and Oba) uses a static permittivity of 12.6 to 13.7 by axis, from our DFT code's perturbation theory with r²SCAN. That functional gives this crystal a direct gap of only 0.48 eV, so the permittivity is a rough one, from a coarse k-mesh that avoids the points of high symmetry. Of three sites it is on the one that is lowest at a charge of −1, by 0.01 and 0.05 eV in PBEsol. Its other charges were started only there, and on another site its levels may differ.", "Aligned by the mean electrostatic potential, HSE06's valence-band top lies 0.25 eV below r²SCAN+rVV10's, and its conduction-band bottom 0.26 eV above r²SCAN+rVV10's, whose gap is 0.42 eV with the supercell's settings. These values leave out spin–orbit coupling, which narrows the ground state's gap by 0.10 eV. Unless it is said below, a deep level stays put while those edges move, so its depth changes by that edge's shift.", "The level (0/−1) is shallow: no deeper state of its hole was found by a search that began in PBEsol, and a hydrogen-like model with a calculated band mass of 0.46 free-electron masses binds it by roughly 0.037 eV.", "At a charge of −1, it has 1 Hg at 2.18 Å and 3 Cd at 2.19 Å, where Se had 3 Cd at 2.64 Å and 1 Hg at 2.67 Å.", "At a charge of +1 it or the atoms near it can rearrange, but the best such structure that was found misses being stable by 0.25 eV where it comes nearest: it has 1 Se at 1.97 Å and 3 Cd at 2.24 Å, where Se had 3 Cd at 2.64 Å and 1 Hg at 2.67 Å (of which 1 Hg is now 4.46 Å away), and lies 1.3 Å off the site, and one Se atom has moved 1.2 Å towards the defect's site.", "These energies put the crystal 12 meV per atom above its competing phases of other formulas, which is within the functional's error, so it is taken as level with them, which narrows the chemical potentials' range or fixes them.", "With the Fermi level at the valence-band top, the formation energy is 4.81 eV at a charge of +3 and 4.55 eV at +2. By these runs those charges are never stable, and in a larger cell the defect may not keep them.", "The remaining notes are on the crystal's structure and ground state.", "In r²SCAN+rVV10, a gap as narrow as this crystal's is often half the real one, or less."]}, "run_times": {"this_property": ["Our DFT code, r²SCAN single point, 2 runs (12 atoms): 16 s (3×3×3 k-mesh) and 46 s (5×5×5 k-mesh) on 4 vCPUs (AMD EPYC).", "Our DFT code, r²SCAN single point with band energies (12 atoms, 84 k-points, bands at 136 k-points): 34 s on 16 vCPUs (AMD EPYC).", "Our DFT code, r²SCAN single point with band energies, 2 runs (12 atoms): 28 s (63 k-points, bands at 4 k-points) and 34 s (84 k-points, bands at 5 k-points) on 4 vCPUs (AMD EPYC).", "Our DFT code, HSE06 single point (12 atoms, 60 k-points): 2.1 min on 32 vCPUs (AMD EPYC).", "Our DFT code, r²SCAN DFPT permittivity and Born charges with their ground state (12 atoms, 3×3×3 k-mesh): 4.6 min on 16 vCPUs (AMD EPYC).", "Our DFT code, r²SCAN DFPT Γ-point phonons with their ground state (12 atoms, 3×3×3 k-mesh): 34 min on 16 vCPUs (AMD EPYC).", "pydefect, finite-size charge corrections, 18 runs: 2 to 3 s each on 4 vCPUs, summing to 39 s.", "Its runs, timed or not, include those on the perfect crystal, and any on an element, but not those behind its hull of competing phases."]}}